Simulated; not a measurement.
{"formula": "CaMn3Cl8", "space_group": "R-3m", "property": "band gap and magnetic moments under pressure", "method": {"name": "r²SCAN+U+rVV10 (U = 1.7 eV on Mn), from cells of slightly less and more volume with the shape and atoms relaxed, at 0 K", "program": "dft", "known_error": "In our tests of r²SCAN on nine mostly stiff crystals without moments, the gap's dE/d ln V was on average 1.0 eV from the measured one and its dE/dP 7 meV per GPa, though a soft crystal's error per GPa can be many times that, and those tests say nothing of a magnet's slopes."}, "notes": ["Its molecules, chains or layers are only weakly bound to one another, so the modulus, and any slope per GPa, is rough.", "The remaining notes are on the crystal's structure and ground state.", "In our tests on five chlorides and bromides, the gap in r²SCAN with a U was up to 1.5 eV too narrow.", "r²SCAN+U+rVV10 can choose the wrong magnetic order, or give one to a crystal that really has none."], "caution": "The crystal's structure or ground state is in some doubt; see the notes after the results.", "structure": {"cell": {"a": 7.57, "c": 17.396}, "sites": [["Ca", "3a", 0, 0, 0], ["Mn", "9e", 0.5, 0, 0], ["Cl", "6c", 0, 0, 0.2538], ["Cl", "18h", 0.1576, 0.8424, 0.5862]], "relaxed_in": "r²SCAN+U+rVV10 (U = 1.7 eV on Mn)", "starting_structure": "a calculated one from the Alexandria database"}, "values": {"gap_slope_with_pressure_meV_per_GPa": -64.6, "gap_slope_with_log_volume_eV": 1.29, "least_direct_gap_slope_with_log_volume_eV": 1.29, "log_moment_slope_with_log_volume": 0.01, "hydrostatic_bulk_modulus_GPa": 19.9}, "ground_state": {"method": "r²SCAN+U+rVV10", "program": "dft", "energy_above_hull_meV_per_atom": 20, "band_gap_eV": 4.14, "magnetic_order": "antiferromagnetic", "kind_of_order_is_decided_in_this_method": false}, "notes_on_the_results": {"notes": ["With 2% less and more volume (steps of 0.02 in ln V), and the shape and atoms relaxed, in the same magnetic order, the pressure changes by +0.44 and −0.36 GPa, which is a bulk modulus of 19.9 GPa. Each 1% of volume changes a by 0.15% and c by 0.71%.", "The r²SCAN+U+rVV10 gap changes by −27 meV when squeezed and by +25 meV when stretched, so dE/d ln V is 1.29 eV and dE/dP is −64.6 meV per GPa.", "The gap stays direct, so the least direct gap has nearly the same slope.", "The integral of the spin density's size, which is 1.25 μB per atom, changes by −0.02% when squeezed and by +0.02% when stretched, so d ln m/d ln V is 0.01.", "The remaining notes are on the crystal's structure and ground state.", "The crystal's relaxation began in space group C2/m with 12 atoms in the primitive cell, and ended within 0.03 Å of the higher symmetry of space group R-3m.", "The magnetic order is undecided, since the lowest states are too close to rank with confidence.", "The gap depends on the order: in r²SCAN+U+rVV10 and on the same k-points, another state, with a net moment of 15.0 μB per formula unit, has a gap that is 0.19 eV narrower."]}, "run_times": {"this_property": ["r²SCAN+U+rVV10 relaxation in a fixed cell, 5 runs (24 atoms, 108 k-points, spin-polarised): from 21 s (1 step) to 55 s (3 steps) on 16 vCPUs (Intel Xeon), summing to 3.1 min.", "r²SCAN+U+rVV10 single point with band energies, 3 runs (24 atoms, 108 k-points, bands at 8 k-points, spin-polarised): 19 to 29 s each on 16 vCPUs (Intel Xeon), summing to 70 s.", "Together these used 68 vCPU-minutes."]}}